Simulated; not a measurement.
{"formula": "Pd8Ge2P", "space_group": "C2/m", "property": "optical response and colour of a metal", "method": {"name": "r²SCAN", "program": "dft", "known_error": "In our tests on 21 metals, its reflectance near 633 nm missed the measured one by 4 percentage points in the median, but by 19 to 28 in copper, TiN and AuAl₂, and in an earlier test by 38 in VN."}, "notes": ["The spectrum is that of independent particles, without local fields or spin–orbit coupling. The free electrons' damping isn't calculated, but taken as 0.1 eV. The transitions between bands are smeared by 0.1 eV, and their lifetimes, which would smooth peaks and dips, are left out.", "A reflectance is a flat surface's at normal incidence, and the colour is that of its mirror reflection in daylight. They and ε are means over polarisations. The film is free-standing and has that mean ε, and the sunlight is AM1.5G. The sphere is far smaller than the wavelength, and a value for a range is a mean over photon energy.", "The lowest plasmon is taken as the first energy at which ε₁ rises through zero with an ε₂ under 2, or under 5 if that zero is sharp."], "structure": {"cell": {"a": 14.897, "b": 4.111, "c": 5.59, "beta": 107.29}, "sites": [["Pd", "4i", 0.0925, 0, 0.4296], ["Pd", "4i", 0.1569, 0, 0.9647], ["Pd", "4i", 0.2908, 0, 0.6939], ["Pd", "4i", 0.4741, 0, 0.2165], ["Ge", "4i", 0.3197, 0, 0.2934], ["P", "2a", 0, 0, 0]], "relaxed_in": "r²SCAN", "starting_structure": "a calculated one from the Alexandria database"}, "values": {"unscreened_plasma_energy_of_free_electrons_eV": 4.44, "least_unscreened_plasma_energy_over_polarisations_eV": 3.45, "polarisation_of_plasmon_and_onset": "in the direction in which the crystal conducts best", "lowest_plasmon_eV": null, "interband_onset_eV": null, "reflectance_percent": {"450 nm": 49, "550 nm": 54, "633 nm": 55, "650 nm": 55}, "permittivity_at_633_nm": {"ε1": -0.81, "ε2": 20}, "interband_ε2": {"0.5 eV": 36, "0.75 eV": 26, "1 eV": 24, "1.25 eV": 25, "1.5 eV": 25, "2 eV": 20, "3 eV": 12, "5 eV": 7.0}, "plasmonic_quality_−ε1/ε2_at_633_nm": 0.04, "colour_CIELAB": {"L*": 78, "a*": -1, "b*": 4, "C*": 5}, "sunlight_absorbed_by_an_opaque_piece_percent": 43, "daylight_through_a_10_nm_film_percent": 24, "width_of_hyperbolic_range_eV": 0.0, "absorption_of_a_small_sphere_in_water_um2_per_um3": {"400 to 700 nm": 17, "700 to 1350 nm": 5.6}, "mean_interband_ε2_from_800_to_2500_nm": 26}, "ground_state": {"method": "r²SCAN", "program": "dft", "energy_above_hull_meV_per_atom": 19, "magnetic_order": "none"}, "notes_on_the_results": {"notes": ["The free electrons' plasma energy is 4.44 eV (5.4 along b, 4.3 nearly perpendicular to the ab plane and 3.4 at 4° from a). The plasmon is given for light polarised in the direction in which the crystal conducts best. That polarisation's ε₁ first rises through zero at 2.92 eV, but with an ε₂ of 11 that is too damped to count as a plasmon. That polarisation has no plasmon up to 24 eV.", "For light polarised in the direction in which the crystal conducts best, the ε₂ of the transitions between bands is already over 1 at 0.3 eV, the lowest energy that is looked at, so no onset is given.", "At 633 nm, by axis, ε is −3.2 + 21i perpendicular to the ab plane, −0.45 + 18i along b and 1.2 + 22i along a. Depending on the polarisation, the reflectance runs from 52 to 56%, a contrast of 4 points.", "The absorption of a small sphere of it in water has no strong, clear peak between 0.5 and 5 eV, but rises to 62 μm² per μm³ by 5 eV. The sphere's plasmon needs ε₁ near −3.5 and a small ε₂.", "From 5.14 eV to 6.73 eV, ε₁ is negative for one polarisation and positive for another, and that is the widest of several such stretches. But to count as hyperbolic it has to be larger in size than ε₂ in both, and no such range is 0.05 eV wide. Within that stretch it comes nearest at 5.40 eV, where ε is −0.24 + 6.9i along b and 0.21 + 6.3i at 33° from c."]}, "run_times": {"this_property": ["r²SCAN single point with independent-particle optics (11 atoms, 405 k-points, 181 bands, k·p interpolation between the k-points): 67 s on 16 vCPUs (AMD EPYC)."]}}